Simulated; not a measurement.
{"material": "amorphous SiO₂/largely crystalline HfO₂ with an oxide layer of 75% V and 25% Tc", "family": "dipole layers between amorphous silica and largely crystalline hafnia", "design": {"dopant": "Tc", "codopant": "V", "share": 75}, "added_cations_1e14_per_cm2": {"Tc": 1.81, "V": 5.44}, "method": "Learned potentials made this structure. NEP89 quenched the two films, and PET-MAD relaxed them, and then, with every mass set to 25 u, melted the middle of the stack at 5000 K, held it at 3200 K for 4.5 ps, cooled it to 1400 K in 9 ps and then to 100 K, and relaxed it. r²SCAN at 500 eV (PAW, Γ point, dipole correction) then relaxed it for up to 12 steps, towards 0.12 eV/Å. Atoms tagged 0 stayed where the potentials put them, and those tagged 2 moved as one body. The undoped stacks' and crystalline oxides' values were calculated beforehand in the DFT code, with the same PAW files. A threshold shift is the vacuum step of a blank, which is the same stack with a layer of HfO₂, less this stack's. In trials with Tc alone, no chain of bonds joined the silica to the hafnia in 8 of 11 cells. The shift of such a cell is that of two separate faces with the oxide between them, and not of a bonded gate stack.", "check_against_measurements": "This method missed its check: for six elements, differences between mean shifts were 0.32 V off, where 0.25 was allowed and predicting no change gives 0.44. That supports a large change's direction, and not its size. The other quantities are unchecked. No measured shift was compared for Tc. No measured shift was compared for V.", "limits": "There is no silicon channel, gate metal or fixed charge, and the layer was put at the interface by hand. The potentials have no explicit long-range electrostatics. PET-MAD's energies favour large dipoles more than r²SCAN's do, so it probably exaggerates differences between layers. The slab's free faces can set its gap. The melt's height is fixed by an assumed volume for each oxide, which the added thickness mostly repeats.", "note": "This is one small glass. Its step scatters from glass to glass by 0.6 to 1.2 V, depending on the layer, so only the mean of many is a prediction. A state's shares are as the DFT code divides it among the atoms, and another division would give other shares.", "zero_of_the_shifts": "The blank only adds HfO₂ to HfO₂, which should shift nothing, yet its vacuum step lies 0.26 ± 0.05 V from that of the stack with no layer, for an unknown cause. So the zero of these shifts is unsure by about that much, and those from the blank were mostly more negative than the measured ones. This layer's mean shift is negative from the blank and positive from the stack with no layer, so the calculation doesn't show which way it moves a threshold.", "r2SCAN": {"vacuum_step_hafnia_less_silica_eV": -1.043, "slab_gap_eV": 1.298, "highest_filled_state_shares": {"O": 0.96, "Si": 0.0, "Hf": 0.04, "V": 0.0, "Tc": 0.0}, "lowest_empty_state_shares": {"O": 0.48, "Si": 0.0, "Hf": 0.03, "V": 0.01, "Tc": 0.48}, "threshold_shift_V": -0.901, "largest_force_left_eV_per_angstrom": 0.102, "dopants": {"Tc": {"effective_coordination_number": 4.25, "oxygen_bond_angstrom": 1.751, "share_of_its_oxygens_on_Si": 0.11, "share_of_its_oxygens_on_Hf": 0.56}, "V": {"effective_coordination_number": 3.8, "oxygen_bond_angstrom": 1.719, "share_of_its_oxygens_on_Si": 0.15, "share_of_its_oxygens_on_Hf": 0.6}}, "Si_O_Si_bridges": 45, "oxygens_on_one_Si": 6, "O_O_bonds": 0}, "structure_from_the_learned_potentials": {"cell_angstrom": [10.5, 10.5, 31.0], "elements": "O O O O O Si Si O Si Si Si Si O O O O O O Si O O O Si O Si Si O Si Si O O O O O O Si O O O O Si O O O O Si Si Si O O O Si Si Si O O O O O O O Si O O O Si O O Si Si O O Hf Hf O Hf Hf O Hf O O O O O Hf O O O O Hf O O Hf Hf Hf Hf Hf O Hf O O Hf Hf O O O O O O O O Hf O O Hf O Hf O O O O O Hf O O Hf O O O O O Hf O O O O Hf O Hf O O O Hf O V O O Tc O V O Tc O O O O O O O O O O V O V O O V O O O O V O", "tags": "111000101010110100111100010011000101110011101011010100111101110001110000212121122211121111122121111122212111222222222221211111122122211121121222111111111111111111111111111111", "positions_angstrom": [[7.431, 0.894, 9.829], [1.395, 7.708, 10.05], [9.207, 9.772, 10.655], [3.056, 2.138, 5.463], [9.836, 2.84, 7.756], [6.588, 8.017, 8.713], [9.624, 6.941, 12.478], [6.633, 6.939, 7.509], [2.83, 8.245, 9.537], [5.746, 5.693, 7.021], [5.766, 3.728, 12.518], [9.728, 3.36, 6.202], [8.864, 0.24, 13.179], [5.251, 8.383, 17.54], [7.892, 8.933, 8.558], [2.874, 0.699, 10.747], [4.562, 0.267, 6.631], [6.863, 2.815, 7.696], [6.542, 6.622, 11.722], [1.744, 2.774, 11.834], [6.557, 2.349, 12.047], [6.531, 7.302, 10.204], [1.737, 2.535, 6.297], [1.404, 1.349, 7.373], [3.181, 6.99, 6.876], [0.929, 6.142, 10.185], [0.522, 5.616, 8.705], [4.098, 9.515, 7.497], [9.853, 9.94, 12.099], [3.589, 10.239, 13.043], [2.936, 9.624, 8.649], [5.341, 8.984, 8.386], [10.031, 4.957, 6.327], [0.662, 0.373, 12.089], [1.696, 6.51, 6.475], [1.48, 1.384, 11.117], [3.648, 8.652, 10.876], [2.673, 7.049, 13.874], [3.284, 7.019, 8.511], [5.412, 4.876, 8.382], [3.886, 10.154, 11.458], [0.546, 1.683, 9.847], [6.449, 4.996, 11.731], [1.871, 3.975, 7.065], [4.162, 3.833, 12.09], [6.883, 3.196, 6.101], [1.508, 5.928, 14.217], [2.574, 4.136, 12.044], [3.531, 8.483, 6.374], [5.947, 3.616, 14.098], [0.426, 2.668, 5.341], [4.353, 7.099, 13.943], [5.512, 3.273, 8.496], [0.095, 1.511, 8.329], [10.096, 6.218, 11.099], [7.993, 6.95, 12.46], [2.087, 5.223, 10.901], [8.949, 5.169, 17.392], [6.562, 4.777, 5.972], [5.383, 0.141, 11.123], [10.123, 8.481, 12.657], [8.451, 10.249, 9.314], [9.449, 0.382, 8.231], [4.343, 6.039, 6.296], [8.344, 2.953, 5.494], [6.229, 1.46, 10.748], [5.417, 2.585, 9.914], [5.239, 7.181, 12.543], [0.892, 5.282, 7.167], [4.426, 1.811, 6.254], [4.299, 2.592, 7.677], [5.72, 2.302, 5.406], [7.294, 1.805, 25.229], [7.008, 1.678, 17.886], [2.041, 0.661, 25.648], [3.863, 8.591, 21.414], [3.793, 1.812, 25.228], [5.517, 4.463, 21.874], [0.221, 8.908, 21.309], [2.038, 5.915, 25.656], [0.29, 3.065, 23.65], [9.041, 8.354, 25.598], [5.409, 0.413, 17.961], [8.318, 1.867, 15.472], [3.891, 1.4, 21.731], [5.545, 0.661, 25.652], [3.836, 3.056, 20.651], [6.096, 6.4, 19.153], [2.03, 1.615, 22.262], [7.248, 3.159, 21.394], [5.703, 0.513, 14.704], [0.288, 5.59, 23.842], [3.788, 7.065, 25.226], [0.168, 1.97, 21.774], [9.041, 9.722, 24.119], [5.04, 4.152, 15.772], [3.705, 10.06, 18.284], [4.121, 6.571, 21.548], [0.043, 5.22, 20.72], [10.352, 7.368, 16.863], [9.038, 5.913, 25.659], [0.29, 1.808, 25.229], [5.542, 9.726, 24.123], [5.871, 1.667, 22.084], [5.54, 5.917, 25.655], [3.702, 8.034, 19.455], [8.942, 9.565, 21.975], [3.773, 10.474, 20.302], [7.293, 0.34, 23.831], [5.54, 3.103, 25.603], [9.042, 3.1, 25.611], [2.04, 9.728, 24.12], [2.037, 8.356, 25.592], [0.29, 8.316, 23.639], [7.291, 7.062, 25.228], [0.29, 0.343, 23.833], [9.04, 4.472, 24.136], [7.3, 3.062, 23.65], [5.537, 8.357, 25.598], [0.416, 3.155, 20.19], [3.791, 8.317, 23.64], [0.202, 8.619, 19.295], [0.269, 1.668, 18.672], [8.612, 1.671, 21.786], [7.699, 10.197, 17.1], [7.225, 0.145, 21.327], [8.966, 6.307, 19.86], [7.295, 8.312, 23.642], [3.79, 5.589, 23.843], [2.378, 1.104, 18.153], [3.794, 0.343, 23.836], [5.541, 4.477, 24.134], [2.042, 3.102, 25.603], [8.928, 1.891, 18.277], [9.099, 4.336, 21.901], [6.875, 1.728, 19.912], [0.289, 7.064, 25.225], [0.175, 10.437, 17.278], [2.092, 1.821, 16.266], [9.039, 0.656, 25.649], [0.597, 6.948, 21.311], [7.292, 5.589, 23.842], [2.038, 4.475, 24.132], [3.792, 3.065, 23.646], [6.967, 9.028, 18.012], [4.766, 8.446, 14.754], [3.614, 5.282, 19.473], [3.81, 4.846, 21.096], [10.491, 6.254, 13.677], [4.38, 10.146, 14.637], [7.788, 7.565, 17.806], [9.378, 1.682, 14.195], [2.149, 4.713, 21.827], [3.437, 3.07, 15.753], [2.056, 4.597, 13.496], [3.308, 0.106, 15.948], [0.789, 2.949, 17.197], [7.154, 9.457, 19.674], [9.333, 3.074, 13.282], [0.504, 1.488, 14.788], [4.35, 5.804, 17.187], [7.469, 4.31, 19.574], [4.698, 6.9, 18.366], [1.272, 5.5, 15.786], [0.565, 8.84, 17.675], [2.087, 9.328, 22.002], [0.776, 5.549, 18.673], [0.127, 5.691, 17.152], [0.287, 0.459, 20.444], [6.261, 3.309, 17.081], [4.836, 5.832, 14.729], [5.515, 9.58, 22.012], [7.866, 5.747, 18.771], [2.211, 8.73, 17.473]]}, "structure_after_r2SCAN": {"cell_angstrom": [10.5, 10.5, 31.0], "elements": "O O O O O Si Si O Si Si Si Si O O O O O O Si O O O Si O Si Si O Si Si O O O O O O Si O O O O Si O O O O Si Si Si O O O Si Si Si O O O O O O O Si O O O Si O O Si Si O O Hf Hf O Hf Hf O Hf O O O O O Hf O O O O Hf O O Hf Hf Hf Hf Hf O Hf O O Hf Hf O O O O O O O O Hf O O Hf O Hf O O O O O Hf O O Hf O O O O O Hf O O O O Hf O Hf O O O Hf O V O O Tc O V O Tc O O O O O O O O O O V O V O O V O O O O V O", "tags": "111000101010110100111100010011000101110011101011010100111101110001110000212121122211121111122121111122212111222222222221211111122122211121121222111111111111111111111111111111", "positions_angstrom": [[7.448, 0.914, 9.842], [1.404, 7.715, 10.052], [9.22, 9.792, 10.655], [3.056, 2.138, 5.463], [9.836, 2.84, 7.756], [6.588, 8.017, 8.713], [9.622, 6.982, 12.461], [6.633, 6.939, 7.509], [2.836, 8.25, 9.538], [5.746, 5.693, 7.021], [5.767, 3.778, 12.532], [9.728, 3.36, 6.202], [8.949, 0.325, 13.171], [5.247, 8.636, 17.564], [7.892, 8.933, 8.558], [2.92, 0.758, 10.682], [4.562, 0.267, 6.631], [6.863, 2.815, 7.696], [6.542, 6.667, 11.722], [1.77, 2.786, 11.845], [6.563, 2.398, 12.051], [6.53, 7.316, 10.198], [1.737, 2.535, 6.297], [1.404, 1.349, 7.373], [3.181, 6.99, 6.876], [0.923, 6.155, 10.181], [0.522, 5.616, 8.705], [4.098, 9.515, 7.497], [9.896, 9.974, 12.084], [3.58, 10.325, 13.006], [2.936, 9.624, 8.649], [5.341, 8.984, 8.386], [10.031, 4.957, 6.327], [0.73, 0.367, 12.044], [1.696, 6.51, 6.475], [1.52, 1.414, 11.086], [3.649, 8.69, 10.873], [2.667, 7.122, 13.789], [3.284, 7.019, 8.511], [5.412, 4.876, 8.382], [3.899, 10.202, 11.428], [0.556, 1.716, 9.84], [6.436, 5.046, 11.736], [1.871, 3.975, 7.065], [4.162, 3.872, 12.107], [6.883, 3.196, 6.101], [1.513, 6.009, 14.183], [2.574, 4.167, 12.057], [3.531, 8.483, 6.374], [5.969, 3.698, 14.11], [0.426, 2.668, 5.341], [4.342, 7.198, 13.902], [5.512, 3.273, 8.496], [0.095, 1.511, 8.329], [10.085, 6.255, 11.082], [7.994, 6.995, 12.45], [2.077, 5.237, 10.905], [8.993, 5.429, 17.37], [6.562, 4.777, 5.972], [5.41, 0.163, 11.126], [10.134, 8.515, 12.655], [8.45, 10.254, 9.316], [9.449, 0.382, 8.231], [4.343, 6.039, 6.296], [8.344, 2.953, 5.494], [6.246, 1.491, 10.758], [5.419, 2.595, 9.916], [5.256, 7.274, 12.524], [0.892, 5.282, 7.167], [4.426, 1.811, 6.254], [4.299, 2.592, 7.677], [5.72, 2.302, 5.406], [7.298, 2.096, 25.22], [7.051, 1.909, 17.93], [2.045, 0.953, 25.64], [3.877, 8.865, 21.428], [3.797, 2.103, 25.22], [5.542, 4.741, 21.879], [0.233, 9.177, 21.301], [2.042, 6.206, 25.648], [0.295, 3.356, 23.641], [9.045, 8.646, 25.589], [5.428, 0.672, 17.953], [8.421, 2.055, 15.387], [3.909, 1.682, 21.735], [5.55, 0.952, 25.643], [3.87, 3.355, 20.639], [6.124, 6.658, 19.178], [2.055, 1.932, 22.264], [7.258, 3.456, 21.406], [5.727, 0.574, 14.629], [0.293, 5.882, 23.833], [3.793, 7.356, 25.217], [0.181, 2.242, 21.77], [9.046, 10.014, 24.111], [5.108, 4.316, 15.788], [3.751, 10.287, 18.312], [4.183, 6.821, 21.574], [0.035, 5.501, 20.694], [10.388, 7.652, 16.813], [9.043, 6.204, 25.65], [0.294, 2.099, 25.22], [5.546, 10.017, 24.115], [5.877, 1.949, 22.09], [5.545, 6.208, 25.647], [3.737, 8.26, 19.497], [8.955, 9.848, 21.963], [3.791, 10.742, 20.305], [7.298, 0.631, 23.822], [5.544, 3.395, 25.595], [9.046, 3.391, 25.603], [2.044, 10.02, 24.111], [2.042, 8.647, 25.583], [0.294, 8.608, 23.63], [7.296, 7.353, 25.22], [0.294, 0.634, 23.825], [9.045, 4.763, 24.128], [7.304, 3.354, 23.641], [5.541, 8.649, 25.589], [0.431, 3.43, 20.183], [3.796, 8.608, 23.631], [0.157, 8.897, 19.284], [0.312, 1.928, 18.664], [8.62, 1.962, 21.805], [7.71, 10.433, 17.086], [7.244, 0.43, 21.335], [8.982, 6.6, 19.841], [7.3, 8.603, 23.633], [3.794, 5.881, 23.834], [2.436, 1.328, 18.139], [3.798, 0.634, 23.827], [5.545, 4.769, 24.125], [2.047, 3.394, 25.595], [8.968, 2.114, 18.282], [9.096, 4.643, 21.886], [6.898, 2.009, 19.933], [0.293, 7.355, 25.217], [0.225, 10.695, 17.253], [2.141, 2.007, 16.251], [9.044, 0.948, 25.641], [0.64, 7.213, 21.273], [7.297, 5.88, 23.834], [2.042, 4.767, 24.124], [3.797, 3.356, 23.638], [6.973, 9.275, 18.009], [4.716, 8.544, 14.733], [3.594, 5.594, 19.468], [3.818, 5.13, 21.085], [10.486, 6.29, 13.655], [4.372, 10.252, 14.601], [7.784, 7.796, 17.785], [9.469, 1.813, 14.117], [2.172, 5.006, 21.821], [3.502, 3.253, 15.791], [2.041, 4.644, 13.502], [3.324, 0.283, 15.889], [0.817, 3.128, 17.137], [7.163, 9.731, 19.659], [9.414, 3.16, 13.138], [0.593, 1.638, 14.705], [4.475, 6.005, 17.188], [7.497, 4.594, 19.555], [4.72, 7.112, 18.39], [1.294, 5.691, 15.777], [0.585, 9.098, 17.675], [2.098, 9.607, 21.992], [0.812, 5.819, 18.638], [0.152, 5.973, 17.128], [0.318, 0.727, 20.46], [6.369, 3.541, 17.09], [4.825, 5.941, 14.696], [5.523, 9.862, 22.004], [7.901, 6.021, 18.74], [2.236, 8.964, 17.535]]}, "run_times": ["melt and quench of 2 cells with the learned potential PET-MAD, 64 runs (174 atoms): 2,580 to 5,944 s each on 4 vCPUs (AMD EPYC, Intel Xeon).", "r²SCAN relaxation, 127 runs (174 atoms): 127 to 1,290 s each on 16 vCPUs (AMD EPYC, Intel Xeon).", "HSE06 single point, 4 runs (174 atoms): 1,443 to 2,003 s each on 16 vCPUs (Intel Xeon)."]}